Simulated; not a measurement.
{"formula": "KHoBeF6", "space_group": "P2_1/m", "property": "core-level binding energy in X-ray photoemission", "of": {"line": "F 1s"}, "method": {"name": "HSE06 without the valence electrons' spin–orbit coupling, with a core electron taken out of one atom in a supercell of 72 atoms, and the valence electrons relaxed (ΔSCF)", "program": "our DFT code", "known_error": "In our tests without moments, this calculation in HSE06 missed 25 measured lines of B to Ti by 0.45 eV on average, mostly on the low side."}, "notes": ["The hole leaves the supercell charged. Our DFT code adds 0.98 eV for its periodic images, with the electrons' permittivity of 2.1 to 2.2 that it gives in r²SCAN.", "Counted from the valence band's top, an energy tells as much of that top as of the atom's charge, and a spectrum that is counted from the Fermi level would lie higher.", "The 4f electrons of Ho are held in the core, so the line is counted from a valence band's top that leaves out their levels, though those may be the real crystal's highest filled ones.", "The sites of F are numbered as the structure lists them, and a value without a site is the mean over its atoms.", "The energies are the calculation's own, with no measured line to set their scale. In the supercell, our DFT code's search for a lower state of the electrons was off. Satellites, vibrations and surfaces are left out.", "The remaining notes are on the crystal's structure and ground state.", "Ho is calculated as trivalent, with its 4f electrons held in the core, so their moment and levels are left out. Its PAW file is pslibrary's, regenerated with an added f projector that was set by agreement with VASP.", "The gap in r²SCAN is usually too narrow, but the 4f levels that are left out, above all Pr's and Tb's, can really lie inside a wide gap, and make the real one narrower still."], "structure": {"cell": {"a": 6.29, "b": 5.781, "c": 6.936, "beta": 112.89}, "sites": [["K", "2e", 0.0701, 0.25, 0.2078], ["Ho", "2e", 0.3867, 0.25, 0.8212], ["Be", "2e", 0.7668, 0.25, 0.5357], ["F", "2e", 0.5509, 0.25, 0.5856], ["F", "2e", 0.9878, 0.25, 0.7413], ["F", "4f", 0.2291, 0.5351, 0.5964], ["F", "4f", 0.3202, 0.5019, 0.0377]], "relaxed_in": "r²SCAN", "starting_structure": "a calculated one from the Materials Project"}, "values": {"binding_energy_from_the_valence_band_top_eV": 679.43, "binding_energy_from_the_valence_band_top_by_site_eV": {"F1": 679.52, "F2": 679.55, "F3": 679.76, "F4": 679.0}, "counted_from": "the valence band's top"}, "ground_state": {"method": "r²SCAN", "program": "our DFT code", "energy_above_hull_meV_per_atom": 0, "magnetic_order_without_4f_moments": "none"}, "notes_on_the_results": {"notes": ["The same calculation in plain r²SCAN gives a mean of 681.46 eV. Part of that difference is the core's own, and alike in all of the element's crystals."]}, "run_times": {"this_property": ["Our DFT code, HSE06 single point (18 atoms, 36 k-points): 94 s on 16 vCPUs (AMD EPYC).", "Our DFT code, r²SCAN DFPT permittivity and Born charges with their ground state (18 atoms, 40 k-points): 77 s on 16 vCPUs (AMD EPYC).", "pydefect, image-charge correction: 2 s on 4 vCPUs (AMD EPYC).", "Our DFT code, HSE06 ΔSCF core-level binding energy from a ground state and a spin-polarised core-hole run, 4 runs (72 atoms, 9 k-points): 16 to 45 min each on 32 vCPUs (AMD EPYC), summing to 1.9 h.", "Our DFT code, r²SCAN single point (18 atoms, 36 k-points): 12 s on 4 vCPUs (AMD EPYC).", "Our DFT code, r²SCAN ΔSCF core-level binding energy from a ground state and a spin-polarised core-hole run, 4 runs (72 atoms, 9 k-points): 89 s to 1.8 min each on 16 vCPUs (AMD EPYC), summing to 6.7 min.", "Together these used 65 vCPU-hours."]}}